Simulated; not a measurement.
{"formula": "Zr2Ni2InSb", "space_group": "I-42d", "property": "relaxed structure and formation energy", "method": {"name": "r²SCAN", "program": "dft", "known_error": "On alloys and other crystals with few anions or none in our tests, it missed measured formation enthalpies by 0.05 eV per atom and volumes by 1.5% on average. Its competing phases and elements may have used one too. Put on one zero, their energies agreed within 0.13 meV per atom in nine of ten, but about one magnetic run in fifty ended in another state."}, "notes": ["A learned potential took the relaxation's first steps, and DFT finished it. No distortion of lower symmetry was looked for, except any that an order of spins or orbitals brings, so the crystal may be unstable against one.", "The values with spin–orbit coupling rest on a further run, with no atom moved. All the others leave it out.", "The hull is built from a list of measured and predicted phases of these elements, in the same method. Most of those were relaxed by a learned potential and then loosely by DFT, which in a few left the potential's cell as it was.", "In our tests the cohesive energies of 22 transition metals missed by 0.4 eV per atom on average, and a compound carries its elements' errors in proportion.", "Our list of phases has no other structure of this formula, so none was compared.", "In an intermetallic compound, boride, carbide or silicide of a transition metal, the gap in r²SCAN can be too wide as well as too narrow."], "caution": "Some of these results are doubtful; see the notes after them.", "structure": {"cell": {"a": 6.107, "c": 12.239}, "sites": [["Zr", "8c", 0, 0, 0.2459], ["Ni", "8d", 0.2598, 0.25, 0.125], ["In", "4a", 0, 0, 0], ["Sb", "4b", 0, 0, 0.5]], "relaxed_in": "r²SCAN", "before_relaxation": {"source": "a calculated one from the Open Quantum Materials Database", "space_group": "I-42d", "cell": {"a": 6.179, "c": 12.441}, "sites": [["Zr", "8c", 0, 0, 0.247], ["Ni", "8d", 0.2597, 0.25, 0.125], ["In", "4a", 0, 0, 0], ["Sb", "4b", 0, 0, 0.5]]}}, "values": {"formation_energy_eV_per_atom": -0.72, "energy_above_hull_meV_per_atom": 0, "cohesive_energy_eV_per_atom": 4.99, "band_gap_eV": 0.6, "gap_is_direct": true, "least_direct_gap_eV": 0.6, "density_g_per_cm3": 7.8, "volume_Å3_per_atom": 19.02, "magnetic_order": "none", "formation_energy_with_spin_orbit_eV_per_atom": -0.721, "band_gap_with_spin_orbit_eV": 0.6, "least_direct_gap_with_spin_orbit_eV": 0.6, "dimensions_of_bonding": 3, "is_polar": false, "nearest_neighbours_Å": {"Ni–Sb": 2.61, "Zr–Ni": 2.64, "Ni–In": 2.68}, "neighbours": {"Zr": "4 Ni (2 at 2.64 and 2 at 2.65 Å), 3 In (1 at 3.01 and 2 at 3.05 Å) and 3 Sb (2 at 3.05 and 1 at 3.11 Å)", "Ni": "2 Sb at 2.61 Å, 4 Zr (2 at 2.64 and 2 at 2.65 Å) and 2 In at 2.68 Å", "In": "4 Ni at 2.68 Å and 6 Zr (2 at 3.01 and 4 at 3.05 Å)", "Sb": "4 Ni at 2.61 Å and 6 Zr (4 at 3.05 and 2 at 3.11 Å)"}, "lowest_mixture_of_other_formulas": [{"formula": "ZrNiIn", "space_group": "Pmma", "share_of_atoms": 0.447, "formation_energy_eV_per_atom": -0.497, "structure_is_from": "Alexandria"}, {"formula": "Zr3Ni4Sb4", "space_group": "I-42m", "share_of_atoms": 0.386, "formation_energy_eV_per_atom": -0.731, "structure_is_from": "OQMD"}, {"formula": "Zr2Ni2In", "space_group": "P4/mbm", "share_of_atoms": 0.088, "formation_energy_eV_per_atom": -0.546, "structure_is_from": "the Materials Project"}, {"formula": "Zr5NiSb3", "space_group": "P6_3/mcm", "share_of_atoms": 0.079, "formation_energy_eV_per_atom": -0.797, "structure_is_from": "the Materials Project"}], "energy_above_that_mixture_meV_per_atom": -105}, "notes_on_the_results": {"notes": ["With a gap as narrow as this crystal's, r²SCAN can put the wrong valley lowest, as it does in Ge.", "The formation energy is relative to ω-Zr (lower in r²SCAN than its usual form), ferromagnetic fcc Ni, tetragonal In and rhombohedral Sb.", "The relaxed crystal is itself among the listed phases, one from OQMD.", "No moments survive from a start with parallel spins.", "The band gap is direct, at Γ."]}, "run_times": {"relaxation_and_ground_state": ["The learned potential PET-OMat, first guess at the structure, which DFT may not use (12 atoms): 9 s on 4 vCPUs (AMD EPYC).", "r²SCAN single point, 4 runs (12 atoms): from 13 s (75 k-points) to 20 s (200 k-points) on 4 vCPUs (AMD EPYC), summing to 68 s.", "r²SCAN relaxation (12 atoms, 75 k-points, 4 steps): 21 s on 4 vCPUs (AMD EPYC).", "r²SCAN single point with band energies, 3 runs (12 atoms, 5×5×5 k-mesh): from 17 s (bands at 11 k-points) to 35 s (bands at 70 k-points) on 4 vCPUs (AMD EPYC), summing to 72 s.", "r²SCAN+SOC single point with band energies (12 atoms, 75 k-points, bands at 9 k-points): 29 s on 16 vCPUs (AMD EPYC).", "Together these used 19 vCPU-minutes."]}}